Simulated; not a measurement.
{"formula": "CuScZrS4", "space_group": "Imma", "property": "surface energy and work function", "of": {"face": "(0 1 1)", "termination": "half a plane of Sc, with Cu at 0.78 Å beneath it as cut"}, "method": {"name": "r²SCAN on a slab", "program": "dft", "known_error": "In our r²SCAN tests, work functions were 0.2 eV too low on average and up to 0.7 (37 faces of 16 crystals), and five elements' mean surface energies within 21% of measurement; compounds' are untested."}, "notes": ["The surface stress is rough: in our test on one face of a metal, it went from 0.8 to 1.9 N/m with the mesh and the thickness.", "The cut leaves half of one plane on each side, and a face that ends in a whole plane can have very different values.", "The cut breaks 6.4 Sc–S (2.57 to 2.59 Å) and 4.2 Cu–S (2.32 Å) bonds per nm², for the two new faces together.", "The slab is bare and stoichiometric. A learned potential (PET-OMat) chose its cut and starting positions, from which r²SCAN relaxed it. A reconstruction may have been missed, and no other thickness was tried.", "The remaining notes are on the crystal's structure and ground state.", "r²SCAN puts Cu's and Ag's filled d levels too high, so such a compound's gap is typically 0.6 to 1.1 eV too narrow, and can close."], "caution": "Some of these results are doubtful; see the notes after them.", "structure": {"cell": {"a": 7.38, "b": 7.361, "c": 10.428}, "sites": [["Cu", "4e", 0, 0.25, 0.6207], ["Sc", "4a", 0, 0, 0], ["Zr", "4c", 0.25, 0.25, 0.25], ["S", "8h", 0, 0.0054, 0.2487], ["S", "8i", 0.2435, 0.25, 0.0048]], "relaxed_in": "r²SCAN", "starting_structure": "a calculated one from the Alexandria database", "slab": {"atoms": 56, "thickness_A": 12.0, "surface_cell": {"a": 7.37, "b": 12.78, "gamma": 89.9}}}, "values": {"surface_energy_J_per_m2": 0.7, "work_function_eV": null, "tensile_surface_stress_averaged_over_directions_N_per_m": -0.6, "outer_atoms_move_out_from_slab_middle_A": {"Sc": -0.38}}, "ground_state": {"method": "r²SCAN", "program": "dft", "energy_above_hull_meV_per_atom": 0, "magnetic_order": "none"}, "notes_on_the_results": {"notes": ["The crystal has next to no gap, but the slab has one of 0.63 eV, and its Fermi level is taken at the middle of that. So its levels are unreliable, and aren't given as values."]}, "run_times": {"this_property": ["The learned potential PET-OMat, first guess at the structure, which DFT may not use (14 atoms): 10 s on 4 vCPUs (AMD EPYC).", "The learned potential PET-OMat, screening and relaxations of candidate slabs, 4 runs (at most 112 atoms): from 47 s (1 face) to 7.4 min (12 faces) on 16 vCPUs, summing to 12 min.", "r²SCAN relaxation in a fixed cell, 4 runs (cell with vacuum): from 35 s (28 atoms, 25 k-points, 5 steps) to 84 s (56 atoms, 15 k-points, 6 steps) on 16 vCPUs (AMD EPYC), summing to 4.2 min.", "r²SCAN single point, 8 runs: from 34 s (28 atoms, 64 k-points, cell with vacuum) to 2.0 min (28 atoms, 440 k-points) on 16 vCPUs (AMD EPYC), summing to 12 min.", "r²SCAN single point with band energies, 4 runs (cell with vacuum): from 44 s (28 atoms, 64 k-points, bands at 16 k-points) to 2.8 min (56 atoms, 32 k-points, bands at 14 k-points) on 16 vCPUs (AMD EPYC), summing to 8.6 min.", "Together these used 9.7 vCPU-hours.", "These runs were for 4 cuts of its faces together."]}}